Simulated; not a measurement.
{"material": "Cmcm ScGe₂(010) on Fm-3m Rh₂P(100)", "family": "joints between two conductors", "design": {"substrate": "Rh2P", "film": "ScGe2", "fit": 1}, "method": "One abrupt interface between two stoichiometric slabs in vacuum, at 0 K, with the film strained to the substrate. Indices are on the axes of each space group's standard setting. Each crystal was relaxed beforehand in r²SCAN+rVV10 in VASP. The learned potential PET-MAD ranked its faces and endings, and with D3 chose the arrangement, and but for magnetic metals and some other magnets set the film's thinning and inner displacements and each slab's far face, which DFT holds as they are. r²SCAN+rVV10 in our DFT code (PAW, 480 eV, dipole correction) relaxed up to 6 Å on each side of the interface, and the same atoms of each slab alone, for up to three pairs of endings. The values are those of the pair with the highest work of separation less the cost of its two cuts, which is the potential's less what the bare slabs gain in DFT.", "check_against_measurements": {"summary": "The works were compared with published values for 30 pairs. The 6 pairs of solid elements, whose values rest on estimated surface energies, were 0.27 J/m² off (root mean square), but the 24 of a metal on a carbide, nitride or boride, mostly measured as liquid drops and then raised by 28% (the median by which the solid metals' calculated surface energies exceed their liquids' measured surface tensions), were 1.3 J/m² too high on average, and their differences hardly beat predicting none (1.15 against 1.26 J/m²). The work functions of 41 faces, nearly all of elements, were 0.31 eV off, and 0.11 eV too low on average. Works between other compounds, and the distance, are unchecked. About a fifth of the library was added after this comparison: most of its magnets, ordered alloys and semimetals, every crystal of over 24 atoms, and those with Pr, Nd or a noble gas.", "properties": {"work of separation": {"bar": "missed, with an error in a change of 1.18 J/m², against a bar of 0.45 and 1.44 for predicting no change", "least_change_taken_as_resolved": "1.45 J/m²"}, "contact potential": {"bar": "missed, with an error in a change of 0.41 eV, against a bar of 0.30 and 0.82 for predicting no change", "least_change_taken_as_resolved": "0.45 eV"}}}, "warnings": ["Nothing tests how far the two crystals would react in time, or whether this interface could be grown. Other faces, endings or oxygen contents can give very different values."], "substrate": {"formula": "Rh2P", "space_group": "Fm-3m", "lattice_lengths_A": [5.498, 5.498, 5.498], "face": "(100)", "cells_in_the_ending": 1, "outer_planes_before_relaxing": "Rh₂, P at 1.4 Å, Rh₂ at 2.7 Å", "on_the_relaxed_bare_face": "each element's outermost atom lies at a depth of 0.0 Å for Rh and 1.3 Å for P", "bare_work_function_eV": 4.55}, "film": {"formula": "ScGe2", "space_group": "Cmcm", "lattice_lengths_A": [3.868, 14.955, 3.777], "face": "(010)", "cells_in_the_ending": 1, "outer_planes_before_relaxing": "Ge₂, Sc at 2.2 Å, Ge at 2.9 Å", "on_the_relaxed_bare_face": "each element's outermost atom lies at a depth of 0.0 Å for Ge and 2.2 Å for Sc", "note": "The lattice lengths are the unstrained crystal's, and the bare levels the strained film's.", "bare_work_function_eV": 5.1}, "fit": "1 cell of ScGe₂(010) on 1 of Rh₂P(100), with [100] along [011], in 15.1 Å² and 27 atoms; the film is strained by +2.9% and +0.5% in the plane and −1.3% along its normal", "values": {"work_of_separation_J_per_m2": 4.97, "shortest_distance_across_A": 2.52, "contact_potential_eV": 0.56}, "standard_errors": {}, "definitions": {"work_of_separation_J_per_m2": "The energy to part the interface into two relaxed slabs, with the film still strained.", "shortest_distance_across_A": "The shortest distance between an atom of the substrate and one of the film.", "contact_potential_eV": "The film's work function less the substrate's, on the bare faces that join."}, "search": ["the learned potential PET-MAD, with D3's dispersion, relaxed 32 placings of 4 pairs of endings, and has a work of separation of 5.09 J/m² for this one", "Rh₂P ends, before relaxing and in one cell of its face, in Rh₂, P at 1.4 Å, Rh₂ at 2.7 Å", "ScGe₂ ends, before relaxing and in one cell of its face, in Ge₂, Sc at 2.2 Å, Ge at 2.9 Å"], "other_endings": ["in the same DFT with ScGe₂ ending in Sc, Ge at 0.7 Å, Ge at 2.4 Å, which ranks 0.60 J/m² behind: contact potential −1.61 eV and work of separation 4.35 J/m², with a bare work function of 2.94 eV for ScGe₂ and Ge–Rh nearest across (its joined cell's furthest atom, of Ge, moved 1.79 Å; less sure, for a rearranged joined cell)"], "bonding": "shortest distance across 2.52 Å (Ge–Rh, the film's atom first); contacts within 1.17 times their covalent radii and 0.7 Å of both atoms' shortest: Ge–Rh 52.9 per nm² at 2.52–2.62 Å", "structure": {"cell_A": [[3.888, 0.0, 0.0], [0.0, 3.888, 0.0], [0.0, 0.0, 40.32]], "symbols": "P Rh Rh P Rh Rh P Rh Rh P Rh Rh P Rh Rh Sc Ge Ge Sc Ge Ge Sc Ge Ge Sc Ge Ge", "substrate_atoms": 15, "positions_from_the_learned_potential_A": [[1.94, 1.94, 7.08], [0.0, 1.94, 8.29], [1.95, 0.0, 8.29], [0.0, 0.0, 9.68], [1.94, 3.89, 11.04], [3.89, 1.94, 11.04], [1.94, 1.94, 12.4], [-0.0, 1.94, 13.78], [1.94, -0.0, 13.78], [3.89, 0.0, 15.13], [1.95, 3.89, 16.51], [0.0, 1.94, 16.5], [1.95, 1.94, 17.84], [0.01, 1.94, 19.27], [1.95, 3.88, 19.3], [1.95, 3.88, 33.24], [0.0, 1.94, 33.04], [0.0, 3.88, 31.2], [1.95, 1.93, 30.51], [3.89, 1.94, 28.36], [1.96, 3.88, 28.34], [0.01, 3.88, 26.17], [1.95, 1.94, 25.5], [1.95, 3.88, 23.87], [0.01, 1.94, 23.12], [1.95, 1.94, 21.06], [0.01, 3.88, 20.9]], "relaxed_positions_A": [[1.94, 1.94, 7.08], [0.0, 1.94, 8.29], [1.95, 0.0, 8.29], [0.0, 0.0, 9.68], [1.94, 3.89, 11.04], [3.89, 1.94, 11.04], [1.94, 1.94, 12.4], [0.0, 1.94, 13.78], [1.94, 0.0, 13.78], [3.89, -0.0, 15.14], [1.95, 3.89, 16.51], [0.0, 1.94, 16.51], [1.95, 1.94, 17.84], [0.0, 1.94, 19.27], [1.95, 3.89, 19.31], [1.94, 3.89, 33.3], [0.0, 1.94, 33.09], [0.0, 3.88, 31.25], [1.95, 1.94, 30.56], [3.89, 1.94, 28.42], [1.95, 3.88, 28.4], [0.01, 3.89, 26.22], [1.95, 1.94, 25.56], [1.95, 3.88, 23.9], [0.0, 1.94, 23.11], [1.95, 1.94, 21.03], [0.0, 3.89, 20.91]], "largest_force_eV_per_A": 0.013}, "run_times": ["structure search with the learned potential PET-MAD and D3 (27 atoms): 90 s on 16 vCPUs (AMD EPYC).", "r²SCAN+rVV10 relaxation of a slab in our DFT code, 5 runs (12 to 27 atoms): 30 to 108 s each on 16 vCPUs (Intel Xeon).", "r²SCAN+rVV10 single point of a slab in our DFT code, 5 runs (12 to 27 atoms): 18 to 81 s each on 16 vCPUs (Intel Xeon)."]}